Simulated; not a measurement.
{"property": "adsorption energy", "adsorbate": "SiMe2(NMe2)2", "adsorbate_name": "bis(dimethylamino)dimethylsilane", "adsorbate_formula": "C6H18N2Si", "surface": "bare Ta(110)", "series": ["Adsorption of SiMe2(NMe2)2 on the close-packed faces of bare metals, changing the metal"], "definition": "The energy of the slab with one adsorbate, less those of the relaxed clean slab and the free adsorbate, so that a negative one means binding. It has no zero-point, thermal or spin–orbit term.", "method": "Plane-wave PAW DFT, with a dipole correction and Gaussian smearing of 0.2 eV, extrapolated to none. r²SCAN+rVV10 relaxed the slabs at a cutoff of 570 eV with a shifted 3×3 mesh. rev-vdW-DF2 and vdW-DF2 each relaxed the lowest structure and its references again, with no search of its own (so a looser form may be lower in it) and with the slab scaled to its own lattice, at 510 eV (570 for vdW-DF2). The free adsorbate is in a box, at Γ with 0.01 eV of smearing, relaxed from a conformer that the learned potential OrbMol chose. The DFT code's cutoffs are the middle of a smooth edge, and its single points have its search for lower electronic states. The slab's runs have no spin.", "slab": "The slab was cut from the bulk crystal, with 4 atomic layers. The lowest 2 are held at the bulk's places. Its cell has 64 Ta, and one adsorbate on one side, which is 0.81 per nm².", "search": "The learned potential PET-MAD with D3 and another learned potential proposed poses from 240 starts and 48 further moves. DFT took a few steps in 10 trials, and went on to relax 2. The search was for the whole molecule, and didn't look for its reactions, whose products may lie much lower. Starts were put in contact, so a barrier may lie between the gas and a structure here.", "known_errors": "Against 16 measured energies of NH₃ and small organic molecules on Cu, Ag, Au and Pt, r²SCAN+rVV10 failed our check. It missed them by 0.22 eV on average (31% of their mean), always binding too strongly, and changes between like cases by 0.22 eV (42%). The other methods' errors in the energies were 11% in rev-vdW-DF2, 34% in vdW-DF2 and 55% in RPBE (4 cases). None of those adsorbates had Si. Against the RPA on its own structures, on Cu, Ru, Mo and TiN, r²SCAN+rVV10 bound molecules more strongly by 0.42 eV on average (44%, in 38 cases), and atoms and radicals by 0.45 eV (12%, in 17). rev-vdW-DF2 did so by 21% and 13%. In 70 random cases, two searches that were at least as thorough as this one differed by over 0.05 eV in five (by up to 1.2 eV, or about 50%), and in a sixth only one of them found a minimum with the molecule whole. So a lower structure is missed in a few per cent or more. In 25 cases, 1.3 to 2 times the area moved the energy by 0.02 eV on average (1%), and 0.19 at most. On ten metallic faces two more held layers moved CO's and O's energies by 0.06 eV on average (2%), and by 0.13 at most.", "adsorption_energy_eV": {"r²SCAN+rVV10": -1.77, "rev-vdW-DF2": -1.4, "vdW-DF2": -0.68}, "agreement": "The 3 functionals agree on the sign. They span 1.09 eV, or 62% of r²SCAN+rVV10's value.", "lower_product_from_another_start": {"about": "So in r²SCAN+rVV10 the whole adsorbate is at best metastable. The barrier to this wasn't calculated and may be high, and other products may lie lower.", "binding": "It is split into C4H12NSi (bonded to the surface's Ta), C2H5N (bonded to the surface's Ta) and H (bonded to the surface's Ta). Within the adsorbate 1 Si–N and 1 C–H bonds opened.", "energy_from_the_same_zero_eV": {"r²SCAN+rVV10": -4.66, "rev-vdW-DF2": -3.91, "vdW-DF2": -2.42}}, "log10_of_the_desorption_rate_per_s": {"about": "Only an estimate, which takes the binding energy for the barrier. Its prefactor of 1e16 per second is assumed, and could be off by two or three powers of ten. Each 0.1 eV of error in the energy is about another, and r²SCAN+rVV10 mostly binds too strongly, so the true rate is probably higher, and may lie outside the range. A reaction may come first.", "150 °C": {"r²SCAN+rVV10": -5, "range_over_the_functionals": [-5, 8]}, "300 °C": {"r²SCAN+rVV10": 0, "range_over_the_functionals": [0, 10]}}, "in_r²SCAN+rVV10": {"geometry": {"about": "A bond here is a distance within 0.4 Å of the sum of two covalent radii, or 0.3 Å with H.", "binding": "2 of its N are each bonded to 1 Ta of the surface.", "bonds_to_the_surface": {"adsorbate N (which had bonds to 2 C and 1 Si) to surface Ta": {"ang": [2.38, 2.38], "bond_index_ICOBI": [0.35, 0.36]}}, "height_of_its_lowest_N_over_the_outermost_Ta_ang": 2.63, "its_most_changed_bonds_free_and_adsorbed_ang": {"Si–N": [[1.724, 1.815], [1.724, 1.808]], "C–N": [[1.445, 1.497], [1.448, 1.497], [1.448, 1.495], [1.445, 1.491]], "Si–C": [[1.871, 1.857], [1.871, 1.878]]}, "largest_move_in_the_slab_but_for_H_ang": {"Ta": 0.34}, "shortest_distance_to_its_periodic_images_ang": 4.33}, "parts_of_the_energy_eV": {"straining_the_slab": 0.59, "straining_the_adsorbate": 0.88, "between_its_periodic_images_without_the_slab": 0.0, "joining_the_two_in_those_shapes": -3.24}, "rVV10's_term_within_the_whole_eV": -0.84, "bader_charges_e": {"net_on_the_adsorbate's_atoms": -0.19, "at_its_closest_bonds_before_and_after": {"adsorbate N (which had bonds to 2 C and 1 Si)": [-1.53, -1.5], "surface Ta": [-0.13, 0.21]}}, "dipole_of_the_free_adsorbate_debye": 0.06, "work_function_clean_and_covered_eV": [4.98, 3.13], "d_band_centre_of_the_clean_site_from_the_fermi_level_eV": {"Ta": 1.24}, "structure": {"about": "In Å, from the slab's nearest atom, with z along the outward normal.", "cell_ang": [[11.41, 0.0, 0.0], [-3.803, 10.757, 0.0], [0.0, 0.0, 28.0]], "adsorbate": ["Si -1.31 0.60 3.14", "C -1.06 2.44 3.19", "H -2.00 2.98 3.31", "H -0.43 2.67 4.05", "H -0.56 2.87 2.32", "C -1.33 0.05 4.93", "H -0.41 0.36 5.42", "H -1.44 -1.03 5.09", "H -2.14 0.55 5.46", "C 1.35 0.49 2.89", "N 0.12 -0.20 2.36", "C 0.26 -1.62 2.78", "H 2.23 -0.01 2.47", "H 1.37 1.53 2.59", "H 1.40 0.40 3.99", "H 1.16 -2.04 2.30", "H -0.60 -2.21 2.46", "H 0.39 -1.71 3.86", "C -3.92 1.04 2.90", "N -2.89 0.07 2.42", "C -3.32 -1.25 2.96", "H -3.77 2.03 2.47", "H -3.91 1.11 4.00", "H -4.91 0.69 2.59", "H -2.62 -2.04 2.68", "H -4.28 -1.51 2.51", "H -3.43 -1.22 4.05"], "nearest_atoms_of_the_slab": ["Ta 0.00 0.00 0.00", "Ta -2.85 0.06 0.04", "Ta -0.94 2.65 -0.31", "Ta 0.98 -2.71 -0.30", "Ta 2.86 0.03 -0.32", "Ta -3.84 2.73 -0.32", "Ta -4.79 -2.66 -0.31", "Ta -5.72 0.02 -0.33", "Ta -1.95 -2.62 -0.36", "Ta 1.90 2.72 -0.32", "Ta 3.81 -2.68 -0.27", "Ta -1.92 5.39 -0.28"]}}, "as_the_other_functionals_relaxed_it": {"rev-vdW-DF2": {"lattice_longer_by_percent": 0.2, "bond_from_its_N_to_Ta_ang": 2.4}, "vdW-DF2": {"lattice_longer_by_percent": 2.7, "bond_from_its_N_to_Ta_ang": 2.62}}, "orbital_levels_from_the_vacuum_eV": {"about": "An empty level within 1.2 eV of the vacuum is left out.", "r²SCAN+rVV10": {"free_adsorbate": {"highest_filled": -4.92}}}, "runs_below": "They are those on the slab with its adsorbate, and any that ran out of memory. The references' had like inputs, and are left out with their warnings. The first steps were stopped after six on purpose, which the DFT code can call a failure.", "run_times": ["relaxations with a learned potential, and not DFT (91 atoms): 36 s on one shared H100.", "search for poses with the learned potential PET-MAD-S 1.6.0 and D3 (91 atoms): 1,546 s on 16 vCPUs (AMD EPYC).", "run in the DFT code that needed more memory, 13 runs: 179 to 841 s each on 8 vCPUs (AMD EPYC, Intel Xeon).", "r²SCAN+rVV10 first steps from several poses in the DFT code, 3 runs (91 atoms): 2,046 to 2,496 s each on 16 vCPUs (AMD EPYC, Intel Xeon).", "r²SCAN+rVV10 relaxation, 2 runs (91 atoms): 1,345 to 2,893 s each on 16 vCPUs (AMD EPYC, Intel Xeon).", "r²SCAN+rVV10 single point, 2 runs (91 atoms): 576 to 1,245 s each on 16 vCPUs (Intel Xeon).", "rev-vdW-DF2 relaxation, 2 runs (91 atoms): 730 to 752 s each on 16 vCPUs (Intel Xeon).", "rev-vdW-DF2 single point, 2 runs (91 atoms): 175 to 364 s each on 16 vCPUs (AMD EPYC, Intel Xeon).", "vdW-DF2 relaxation, 2 runs (91 atoms): 949 to 1,231 s each on 16 vCPUs (AMD EPYC, Intel Xeon).", "vdW-DF2 single point, 2 runs (91 atoms): 214 to 285 s each on 16 vCPUs (AMD EPYC, Intel Xeon)."]}